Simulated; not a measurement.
{"series": "Ions by the loss of F from HfFₙ(NH2), in the gas", "what_changes": "the number of F ligands, n", "about": "These values are gathered from the members' own records, and the series may have further members that aren't given here. A pair of members is compared in the methods that have both. The methods disagree on it if two put it in opposite orders, each by more than any stated margin, and it's otherwise too close to tell if one is within that margin. Signs are counted likewise. A percentage is null where the mean size is within the margin. Agreement between methods doesn't show that they're right.", "quantities": [{"quantity": "the threshold at 0 K of dissociative attachment, with the electron on what is lost, in eV", "methods_and_checks": ["A threshold is the least energy that an electron has to bring for the parts at rest, with no barrier or resonance calculated, and a negative one means that the step gives out energy. Single points in PySCF, in a triple-zeta basis with diffuse functions (quadruple zeta for CCSD(T)), on ωB97X-D3(BJ) structures, with a shared spin–orbit shift and, unless the value is vertical, zero-point energy. A member may never have been made. Each ion has the lowest form that any start reached. Other isomers weren't searched for, and may lie lower. Thresholds of attachment aren't checked against measurements."], "members": [{"member": "e⁻ + HfF(NH2) → Hf(NH2) + F⁻", "ωB97M-V": 3.51, "PBE0-D3(BJ)": 3.49, "r²SCAN-D4": 3.64, "B2GP-PLYP-D3(BJ)": 3.53, "CCSD(T)": 3.58}, {"member": "e⁻ + HfF2(NH2) → HfF(NH2) + F⁻", "ωB97M-V": 3.31, "PBE0-D3(BJ)": 3.56, "r²SCAN-D4": 3.74, "B2GP-PLYP-D3(BJ)": 3.38, "CCSD(T)": 3.26}, {"member": "e⁻ + HfF3(NH2) → HfF2(NH2) + F⁻", "ωB97M-V": 3.6, "PBE0-D3(BJ)": 3.52, "r²SCAN-D4": 3.58, "B2GP-PLYP-D3(BJ)": 3.55, "CCSD(T)": 3.58}], "agreement": {"margin": 0.05, "all methods": {"on_each_member's_sign": {"agree": 3, "disagree": 0}, "on_each_pair's_order": {"agree": 0, "disagree": 3}}, "PBE0-D3(BJ) against ωB97M-V": {"on_each_member's_sign": {"agree": 3, "disagree": 0}, "on_each_pair's_order": {"agree": 0, "disagree": 1, "too_close_to_tell": 2}, "mean_difference": 0.05, "mean_absolute_difference_as_percent_of_the_mean_size": 3.4, "mean_absolute_difference_in_changes_between_members_as_percent_of_their_mean_size": 113.8}, "r²SCAN-D4 against ωB97M-V": {"on_each_member's_sign": {"agree": 3, "disagree": 0}, "on_each_pair's_order": {"agree": 0, "disagree": 3}, "mean_difference": 0.18, "mean_absolute_difference_as_percent_of_the_mean_size": 5.6, "mean_absolute_difference_in_changes_between_members_as_percent_of_their_mean_size": 155.2}, "B2GP-PLYP-D3(BJ) against ωB97M-V": {"on_each_member's_sign": {"agree": 3, "disagree": 0}, "on_each_pair's_order": {"agree": 2, "disagree": 0, "too_close_to_tell": 1}, "mean_difference": 0.0133, "mean_absolute_difference_as_percent_of_the_mean_size": 1.3, "mean_absolute_difference_in_changes_between_members_as_percent_of_their_mean_size": 41.4}, "CCSD(T) against ωB97M-V": {"on_each_member's_sign": {"agree": 3, "disagree": 0}, "on_each_pair's_order": {"agree": 2, "disagree": 0, "too_close_to_tell": 1}, "mean_difference": 0.0, "mean_absolute_difference_as_percent_of_the_mean_size": 1.3, "mean_absolute_difference_in_changes_between_members_as_percent_of_their_mean_size": 41.4}}}, {"quantity": "the threshold at 0 K of dissociative ionisation, in eV", "methods_and_checks": ["A threshold is the least energy that an electron has to bring for the parts at rest, with no barrier or resonance calculated, and a negative one means that the step gives out energy. Single points in PySCF, in a triple-zeta basis with diffuse functions (quadruple zeta for CCSD(T)), on ωB97X-D3(BJ) structures, with a shared spin–orbit shift and, unless the value is vertical, zero-point energy. A member may never have been made. Each ion has the lowest form that any start reached. Other isomers weren't searched for, and may lie lower. The check that follows covers only the members that are marked as within it. On 16 measured thresholds of dissociative ionisation (of halomethanes, three hydrides and three carbonyls), ωB97M-V is off by a mean of 0.25 eV (2.1%), which passes the limit of 3% that was set beforehand, as do its trends."], "members": [{"member": "e⁻ + HfF(NH2) → Hf(NH2)⁺ + F + 2 e⁻", "note": "In ωB97M-V, Hf(NH2)⁺ is a mixture of spins (⟨S²⟩ is 0.18, against 0.00 for a pure singlet), and no energy is corrected for that.", "ωB97M-V": 13.09, "PBE0-D3(BJ)": 12.96, "r²SCAN-D4": 13.14, "B2GP-PLYP-D3(BJ)": 13.15, "CCSD(T)": 13.24}, {"member": "e⁻ + HfF2(NH2) → HfF(NH2)⁺ + F + 2 e⁻", "ωB97M-V": 13.64, "PBE0-D3(BJ)": 13.51, "r²SCAN-D4": 13.7, "B2GP-PLYP-D3(BJ)": 13.63, "CCSD(T)": 13.7}, {"member": "e⁻ + HfF3(NH2) → HfF2(NH2)⁺ + F + 2 e⁻", "ωB97M-V": 14.07, "PBE0-D3(BJ)": 13.93, "r²SCAN-D4": 14.07, "B2GP-PLYP-D3(BJ)": 14.09, "CCSD(T)": 14.12}], "agreement": {"margin": 0.05, "all methods": {"on_each_member's_sign": {"agree": 3, "disagree": 0}, "on_each_pair's_order": {"agree": 3, "disagree": 0}}, "PBE0-D3(BJ) against ωB97M-V": {"on_each_member's_sign": {"agree": 3, "disagree": 0}, "on_each_pair's_order": {"agree": 3, "disagree": 0}, "mean_difference": -0.133, "mean_absolute_difference_as_percent_of_the_mean_size": 1.0, "mean_absolute_difference_in_changes_between_members_as_percent_of_their_mean_size": 1.0}, "r²SCAN-D4 against ωB97M-V": {"on_each_member's_sign": {"agree": 3, "disagree": 0}, "on_each_pair's_order": {"agree": 3, "disagree": 0}, "mean_difference": 0.0367, "mean_absolute_difference_as_percent_of_the_mean_size": 0.3, "mean_absolute_difference_in_changes_between_members_as_percent_of_their_mean_size": 6.1}, "B2GP-PLYP-D3(BJ) against ωB97M-V": {"on_each_member's_sign": {"agree": 3, "disagree": 0}, "on_each_pair's_order": {"agree": 3, "disagree": 0}, "mean_difference": 0.0233, "mean_absolute_difference_as_percent_of_the_mean_size": 0.2, "mean_absolute_difference_in_changes_between_members_as_percent_of_their_mean_size": 7.1}, "CCSD(T) against ωB97M-V": {"on_each_member's_sign": {"agree": 3, "disagree": 0}, "on_each_pair's_order": {"agree": 3, "disagree": 0}, "mean_difference": 0.0867, "mean_absolute_difference_as_percent_of_the_mean_size": 0.6, "mean_absolute_difference_in_changes_between_members_as_percent_of_their_mean_size": 10.2}}}, {"quantity": "the threshold at 0 K of dissociative attachment, with the electron on what remains, in eV", "methods_and_checks": ["A threshold is the least energy that an electron has to bring for the parts at rest, with no barrier or resonance calculated, and a negative one means that the step gives out energy. Single points in PySCF, in a triple-zeta basis with diffuse functions (quadruple zeta for CCSD(T)), on ωB97X-D3(BJ) structures, with a shared spin–orbit shift and, unless the value is vertical, zero-point energy. A member may never have been made. Each ion has the lowest form that any start reached. Other isomers weren't searched for, and may lie lower. Thresholds of attachment aren't checked against measurements."], "members": [{"member": "e⁻ + HfF2(NH2) → HfF(NH2)⁻ + F", "ωB97M-V": 6.3, "PBE0-D3(BJ)": 6.29, "r²SCAN-D4": 6.55, "B2GP-PLYP-D3(BJ)": 6.35, "CCSD(T)": 6.24}, {"member": "e⁻ + HfF3(NH2) → HfF2(NH2)⁻ + F", "ωB97M-V": 6.14, "PBE0-D3(BJ)": 6.06, "r²SCAN-D4": 6.28, "B2GP-PLYP-D3(BJ)": 6.09, "CCSD(T)": 6.0}], "agreement": {"margin": 0.05, "all methods": {"on_each_member's_sign": {"agree": 2, "disagree": 0}, "on_each_pair's_order": {"agree": 1, "disagree": 0}}, "PBE0-D3(BJ) against ωB97M-V": {"on_each_member's_sign": {"agree": 2, "disagree": 0}, "on_each_pair's_order": {"agree": 1, "disagree": 0}, "mean_difference": -0.045, "mean_absolute_difference_as_percent_of_the_mean_size": 0.7, "mean_absolute_difference_in_changes_between_members_as_percent_of_their_mean_size": 43.8}, "r²SCAN-D4 against ωB97M-V": {"on_each_member's_sign": {"agree": 2, "disagree": 0}, "on_each_pair's_order": {"agree": 1, "disagree": 0}, "mean_difference": 0.195, "mean_absolute_difference_as_percent_of_the_mean_size": 3.1, "mean_absolute_difference_in_changes_between_members_as_percent_of_their_mean_size": 68.7}, "B2GP-PLYP-D3(BJ) against ωB97M-V": {"on_each_member's_sign": {"agree": 2, "disagree": 0}, "on_each_pair's_order": {"agree": 1, "disagree": 0}, "mean_difference": 0.0, "mean_absolute_difference_as_percent_of_the_mean_size": 0.8, "mean_absolute_difference_in_changes_between_members_as_percent_of_their_mean_size": 62.5}, "CCSD(T) against ωB97M-V": {"on_each_member's_sign": {"agree": 2, "disagree": 0}, "on_each_pair's_order": {"agree": 1, "disagree": 0}, "mean_difference": -0.1, "mean_absolute_difference_as_percent_of_the_mean_size": 1.6, "mean_absolute_difference_in_changes_between_members_as_percent_of_their_mean_size": 50.0}}}]}